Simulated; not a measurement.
{"formula": "ZrPdAuGa", "space_group": "F-43m", "property": "band gap", "method": {"name": "HSE06, without phonons or spin–orbit coupling", "program": "dft", "known_error": "In our tests HSE06 closed several narrow gaps, of up to 0.3 eV, and an optical one of 0.75 eV. A zero can also be false where the real crystal has a lower symmetry."}, "values": {"band_gap_eV": 0.0, "band_gap_with_spin_orbit_eV": null}, "structure": {"cell": {"a": 6.514}, "sites": [["Zr", "4a", 0, 0, 0], ["Pd", "4c", 0.25, 0.25, 0.25], ["Au", "4d", 0.75, 0.75, 0.75], ["Ga", "4b", 0.5, 0.5, 0.5]], "relaxed_in": "r²SCAN", "starting_structure": "a calculated one from the Alexandria database"}, "ground_state": {"method": "r²SCAN", "program": "dft", "energy_above_hull_meV_per_atom": 109, "band_gap_eV": 0.0, "band_gap_with_spin_orbit_eV": 0.0, "magnetic_order": "none"}, "notes_on_the_results": {"notes": ["HSE06 with spin–orbit coupling wasn't run, since so plain a metal would have no gap with it either."]}, "run_times": {"this_property": ["HSE06 single point with band energies (4 atoms, 6×6×6 k-mesh, bands at 4 k-points): 12 s on 16 vCPUs (AMD EPYC)."]}}